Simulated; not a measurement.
{"formula": "Cs2CoPd2S4", "space_group": "Fmmm", "property": "refractive index and optical absorption", "method": {"name": "r²SCAN+rVV10 by independent particles, moved to HSE06's gap, without excitons, local fields, phonons or spin–orbit coupling", "program": "dft", "known_error": "We have no test on magnets, and in our tests on 54 other crystals with direct gaps over 1.2 eV, it missed the refractive index measured below the gap by 3% on average."}, "notes": ["HSE06 can open a false gap in a magnetic chalcogenide, pnictide or intermetallic compound of V, Cr, Fe, Co or Ni that is really a metal, or make a real gap far too wide: in one of our tests three times the measured one.", "The onsets share the error of HSE06's gap. In our tests on 44 magnetic insulators of 3d metals, HSE06 missed the measured gap, mostly an edge of absorption, by 0.7 eV on average, and was usually too wide.", "The remaining notes are on the crystal's structure and ground state.", "r²SCAN's large moments can open a gap in a chalcogenide or pnictide of Fe, Co or Ni that is really a metal, as FeSe is, though a real gap may also be over twice as wide.", "r²SCAN+rVV10 can choose the wrong magnetic order, or give one to a crystal that really has none."], "caution": "Some of these results are doubtful; see the notes after them.", "structure": {"cell": {"a": 6.29, "b": 10.192, "c": 14.27}, "sites": [["Cs", "8i", 0, 0, 0.3366], ["Co", "4a", 0, 0, 0], ["Pd", "8e", 0.25, 0.25, 0], ["S", "16m", 0, 0.1607, 0.1052]], "relaxed_in": "r²SCAN+rVV10", "starting_structure": "a calculated one, made by putting other elements into a structure from the Materials Project or the Crystallography Open Database and relaxing it with the learned potential PET-OMat"}, "values": {"refractive_index_at_long_wavelengths": 2.46, "electronic_permittivity": 6.05, "refractive_index_at_589_nm": 2.79, "refractive_index_at_589_nm_by_polarisation": {"along a": 2.91, "along b": 2.83, "along c": 2.62}, "birefringence_at_long_wavelengths": 0.215, "birefringence_at_589_nm": 0.301, "abbe_number": null, "onset_of_direct_absorption_at_1_per_μm_eV": 2.32, "onset_above_band_gap_eV": 0.25, "onset_of_direct_absorption_at_10_per_μm_eV": 2.59, "direct_absorption_at_589_nm_per_μm": 0, "efficiency_of_an_ideal_solar_cell_0.5_μm_thick_by_direct_absorption_percent": 15.6}, "ground_state": {"method": "r²SCAN+rVV10", "program": "dft", "energy_above_hull_meV_per_atom": 19, "magnetic_order": "antiferromagnetic"}, "notes_on_the_results": {"notes": ["Every transition is moved up by 1.22 eV, which makes the least direct gap 2.11 eV, as in HSE06. The band gap in HSE06 is 2.07 eV, and without phonons nothing is absorbed between the two.", "The transition across r²SCAN+rVV10's least direct gap is forbidden or nearly so: its Kane energy 2|p|²/m is under 0.01 eV. The first transition at that point whose mean Kane energy is 1 eV or more lies 1.92 eV higher.", "Some polarisation reaches 1 per μm at 2.13 eV, and at 2.50 eV all of them do, a spread of 0.38 eV. By axis, it is first reached at 2.36 eV along a, 2.35 eV along b and 2.13 eV along c. In between, the strongest absorption falls back to 1.4 per μm, at 2.23 eV.", "Up to 9 eV, the mean ε₂, smoothed by 0.1 eV, has peaks of 5.0 at 2.8 eV, 8.9 at 4.0 eV, 5.4 at 6.5 eV and 4.5 at 7.7 eV.", "The mean index rises by 0.6198 from 656 to 486 nm, for an Abbe number of 2.9, which doesn't count, since the crystal absorbs at or near those wavelengths.", "Sunlight (AM1.5G) offers 13.1 mA/cm² above the band gap of 2.07 eV, of which a film 500 nm thick on a mirror, with no reflection at its front, absorbs 9.6. With only the radiative loss of a perfect absorber with that gap, a film's efficiency would be 15.6%. That is as uncertain as the absorption near the edge.", "The shift exceeds the gap that it corrects, so the strength of the absorption near the edge is uncertain. Where that absorption is strong, the index is uncertain too, even at long wavelengths. In a magnet one shift for all transitions is crude, and those within an ion's own shell, which colour many such crystals, are missing. Its magnetic order, with its orbitals, has less symmetry than the given structure, and so adds to any difference between polarisations. Domains, or warmth, would average that part out.", "The order of its spins splits polarisations that the given structure makes alike, so the spread of the onsets is unsure, and the birefringence may owe something to that order.", "The remaining notes are on the crystal's structure and ground state.", "In its magnetic order, a distortion strains the crystal by up to 1.1% and shifts atoms by up to 0.02 Å, which is averaged out in the structure that is given."]}, "run_times": {"this_property": ["HSE06 single point with band energies (36 atoms, 8 k-points, bands at 6 k-points, spin-polarised): 1.9 min on 32 vCPUs (AMD EPYC).", "r²SCAN+rVV10 single point with independent-particle optics (36 atoms, 64 k-points, 16-point k-mesh for the optics, 415 bands, k·p interpolation between the k-points, spin-polarised): 3.5 min on 16 vCPUs (AMD EPYC).", "r²SCAN+rVV10 single point with independent-particle optics (36 atoms, 64 k-points, 1 k-point for the optics, 114 empty bands, spin-polarised): 7.1 min on 16 vCPUs (Intel Xeon).", "Together these used 3.8 vCPU-hours."]}}